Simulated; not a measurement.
{"formula": "BaMnP2O7", "space_group": "P2_1/c", "property": "surface energy and band edges", "of": {"face": "(0 1 0)", "termination": "P, with O at 0.12 Å beneath it as cut"}, "method": {"name": "r²SCAN+U (U = 1.7 eV on Mn) on a slab, with HSE06 for the band edges that are marked so", "program": "dft", "known_error": "Magnets with a gap are untested, and on ten faces of other crystals ionisation energies were on average 0.8 eV too low in r²SCAN and 0.4 eV off in HSE06, and up to 1.7 and 1.1 too low. No slab in those tests had a U."}, "notes": ["The cut parts groups that share a corner in the crystal, and leaves the bridging O on only one of them. Such a face may bond again in a way that wasn't found, and lie much lower.", "The slab was started in the crystal's magnetic order, and no other was tried at the face.", "The band edges are the crystal's own, and leave out the face's states in the gap.", "The moments are sizes, for each element's outermost atoms, however deep those lie. Each is within a sphere whose radius is about 0.4 of its atom's shortest bond, so a change in that bond at the face changes the value by that alone.", "The cut breaks 8.3 Ba–O (2.69 to 2.95 Å), 2.8 Mn–O (2.08 Å) and 2.8 P–O (1.61 Å) bonds per nm², for the two new faces together.", "With a U, the d or f electrons at a face may have several states, and no other was sought.", "The slab is bare and stoichiometric. A learned potential (PET-OMat) chose its cut and starting positions, from which r²SCAN+U relaxed it, with its middle held. A reconstruction may have been missed.", "The remaining notes are on the crystal's structure and ground state.", "In our tests on oxides of divalent Mn or Ni, the gap in r²SCAN with a U was mostly too narrow, by up to 1.8 eV.", "r²SCAN+U can choose the wrong magnetic order, or give one to a crystal that really has none."], "caution": "Some of these results are doubtful; see the notes after them.", "structure": {"cell": {"a": 5.579, "b": 8.593, "c": 14.042, "beta": 112.97}, "sites": [["Ba", "4e", 0.0594, 0.1417, 0.2799], ["Mn", "4e", 0.4268, 0.1583, 0.6081], ["P", "4e", 0.2054, 0.693, 0.0184], ["P", "4e", 0.4138, 0.55, 0.6624], ["O", "4e", 0.0624, 0.1675, 0.4795], ["O", "4e", 0.2116, 0.6789, 0.9111], ["O", "4e", 0.2838, 0.6276, 0.5494], ["O", "4e", 0.2967, 0.0816, 0.796], ["O", "4e", 0.2898, 0.6254, 0.7312], ["O", "4e", 0.3431, 0.1211, 0.1479], ["O", "4e", 0.4132, 0.5925, 0.0985]], "relaxed_in": "r²SCAN+U (U = 1.7 eV on Mn)", "starting_structure": "a calculated one from the Materials Project", "slab": {"atoms": 264, "thickness_A": 25.8, "surface_cell": {"a": 11.16, "b": 14.04, "gamma": 67.0}}}, "values": {"surface_energy_J_per_m2": 0.85, "ionisation_energy_eV": 5.54, "electron_affinity_eV": 1.13, "ionisation_energy_hse06_eV": 6.26, "electron_affinity_hse06_eV": 0.81, "gap_at_face_eV": 3.45, "filled_surface_states_above_valence_top_eV": 0.96, "tensile_surface_stress_averaged_over_directions_N_per_m": -0.5, "outer_atoms_move_out_from_slab_middle_A": {"P": -1.01}, "moment_within_spheres_of_topmost_atoms_μB": {"Mn": 4.14}, "their_moment_within_spheres_in_the_crystal_μB": {"Mn": 4.18}}, "ground_state": {"method": "r²SCAN+U", "program": "dft", "energy_above_hull_meV_per_atom": 0, "magnetic_order": "antiferromagnetic"}, "notes_on_the_results": {"notes": ["Relaxing moves Ba atoms by up to 2.0 Å, so the values are of a face that has rearranged, and may no longer end as it was cut."]}, "run_times": {"this_property": ["The learned potential PET-OMat, first guess at the structure, which DFT may not use (88 atoms): 17 s on 4 vCPUs (AMD EPYC).", "The learned potential PET-OMat, screening and relaxations of candidate slabs, 7 runs: from 8 s (at most 96 atoms) to 25 min (at most 200 atoms, 8 faces) on 16 vCPUs, summing to 53 min.", "r²SCAN+U relaxation in a fixed cell, 6 runs (spin-polarised, cell with vacuum): from 90 s (88 atoms, 4 k-points, 7 steps) to 7.3 min (264 atoms, 2 k-points, 8 steps) on 16 vCPUs (AMD EPYC), summing to 34 min.", "r²SCAN+U relaxation in a fixed cell, 2 runs (264 atoms, 4 k-points, spin-polarised, cell with vacuum): 7.6 min (10 steps) and 9.2 min (9 steps) on 32 vCPUs (AMD EPYC).", "r²SCAN+U single point, 14 runs (spin-polarised): from 39 s (88 atoms, 12 k-points) to 7.1 min (264 atoms, 4 k-points, cell with vacuum) on 16 vCPUs (AMD EPYC), summing to 42 min.", "r²SCAN+U single point with band energies, 5 runs (spin-polarised): from 31 s (88 atoms, 9 k-points, bands at 1 k-point) to 31 min (264 atoms, 4 k-points, bands at 14 k-points, cell with vacuum) on 16 vCPUs (AMD EPYC), summing to 83 min.", "HSE06 single point with band energies (88 atoms, 4 k-points, bands at 1 k-point, spin-polarised): 87 s on 32 vCPUs (AMD EPYC).", "HSE06 single point, 3 runs (spin-polarised, cell with vacuum): from 5.7 min (88 atoms, 4 k-points) to 15 min (176 atoms, 2 k-points) on 16 vCPUs (AMD EPYC), summing to 31 min.", "Together these used 75 vCPU-hours.", "These runs were for 4 cuts of its faces together."]}}